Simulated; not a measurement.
{"formula": "BiMgMn2O6", "space_group": "R3", "property": "band gap", "method": {"name": "HSE06, without phonons or spin–orbit coupling", "program": "dft", "known_error": "In our tests HSE06 and r²SCAN disagreed on which magnets are half-metals, as on Co₂MnSi and Co₂FeSi, and we have no test of one spin's gap against measurement."}, "notes": ["HSE06 exaggerates a metal's splitting of the spins, and can make a half-metal of one that really has no such gap, or no moments.", "The calculation keeps the crystal's symmetry, so it could miss a gap that needs orbitals or charges to order, or atoms to pair.", "The remaining notes are on the crystal's structure and ground state.", "r²SCAN+U can choose the wrong magnetic order, or give one to a crystal that really has none."], "caution": "The crystal's structure or ground state is in some doubt; see the notes after the results.", "structure": {"cell": {"a": 5.3, "c": 13.452}, "sites": [["Bi", "3a", 0, 0, 0], ["Mg", "3a", 0, 0, 0.4816], ["Mn", "3a", 0, 0, 0.2702], ["Mn", "3a", 0, 0, 0.7737], ["O", "9b", 0.0145, 0.4352, 0.0328], ["O", "9b", 0.0143, 0.6212, 0.5308]], "relaxed_in": "r²SCAN+U (U = 1.7 eV on Mn)", "starting_structure": "a calculated one from the Alexandria database"}, "values": {"band_gap_eV": 0.0, "gap_of_one_spin_eV": 3.73, "sizes_of_the_largest_moments_within_atomic_spheres_μB": {"Mn": 3.25}}, "ground_state": {"method": "r²SCAN+U", "program": "dft", "energy_above_hull_meV_per_atom": 109, "band_gap_eV": 0.0, "band_gap_with_spin_orbit_eV": 0.0, "magnetic_order": "ferromagnetic"}, "notes_on_the_results": {"notes": ["It is a half-metal in HSE06: the minority spin has a gap of 3.73 eV, with the Fermi level about 1.3 eV above the gap's lower edge.", "In r²SCAN+U it is a half-metal too.", "The remaining notes are on the crystal's structure and ground state.", "The gap depends on the magnetic order: on the k-points of the final runs in r²SCAN+U, an order with opposed spins at +16.0 meV per Mn has a gap of about 0.9 eV, where the given order has none.", "The Mn ions lie on a symmetry axis and, by a rough count from the net moment, may have their d level partly filled, and no run started from a Jahn–Teller distortion that alternates from ion to ion. So r²SCAN+U could have missed a gap that needs such a distortion, or an order of the orbitals or charges.", "The crystal comes out as a metal with its U, which suits insulators: a U favours moments, and an order of charges or orbitals that would open a gap can be missed."]}, "run_times": {"this_property": ["HSE06 single point with band energies, 2 runs (10 atoms, 5×5×5 k-mesh, bands at 6 k-points, spin-polarised): 57 to 70 s each on 16 vCPUs (AMD EPYC).", "PBEsol+U single point, 6 runs (10 atoms, 3×3×3 k-mesh, spin-polarised): 5 to 9 s each on 4 vCPUs (AMD EPYC), summing to 41 s.", "PBEsol+U search for the lowest filling of the orbitals (10 atoms, 3×3×3 k-mesh, spin-polarised, light settings): 58 s on 4 vCPUs (AMD EPYC).", "Together these used 40 vCPU-minutes."]}}